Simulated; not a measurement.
{"film": "amorphous In–Nb oxide (In:Nb = 5:1)", "atoms_in_a_cell": {"In": 50, "Nb": 10, "O": 100}, "method": "Plane-wave PAW calculations in our DFT code, on periodic amorphous cells of 52 to 72 metal atoms, which a learned potential quenched and r²SCAN relaxed. The other methods are single points there, and the nuclei are at rest. DD-PBE0 has 1/ε∞ of exact exchange, and HISS is a double range-separated hybrid. DD-RSH-CAM has Thomas and Fermi's range here, counting any filled outer d shells, which isn't fitted to ε(q) as the published method's is. In the gaps that share is 0.242 and that range 1.26 Å⁻¹, while for ε∞ DD-PBE0's share is 1.11 over r²SCAN's ε∞ of the cell. The structures are from the one k-point (¼, ¼, ¼), and the levels and masses from a 2×2×2 mesh that includes Γ. Permittivities are by perturbation theory, with the field on a shifted 2×2×2 mesh in r²SCAN, and at that one k-point in DD-PBE0, which lowered a hybrid's ε∞ by 1% in a cell of InGaZnO₄. The middle of the smooth cutoff is at 540 eV, or 510 in the hybrids and 570 in TASK, and the ageing's trials were at 330.", "film's_making": "The film is modelled by 6 cubic and periodic cells of 160 atoms, with no surface and no hydrogen of their own. They're fully oxidised (In at +3, Nb at +5), so no cation dopes them, and they have no carriers. A learned potential cooled each from a melt, at 30 K/ps from 1,900 to 700 K, at no pressure. Its cations began mixed at random, and cells so small can't show whether they would separate. r²SCAN relaxed the cells to zero pressure, though a cube keeps a shear stress, mostly of 1 to 2 GPa, and aged them: it put a vacancy (neutral, and +2) or a proton at each O, or a hydride beside each metal atom, relaxed, undid that and relaxed again, and kept forms that were over 0.04 eV lower with no O–O or metal–metal bond. A wider search can still find lower ones. A sputtered or ALD film isn't made so, and its structure may differ.", "definitions": "The gap is from the highest filled level to the lowest empty one. The former is a localised tail state, so it isn't a Tauc gap. An edge's zero is the electrostatic potential within 0.5 Å of the O nuclei, less the free atom's, as a mean. It depends on the PAW datasets, so only changes between films in one method mean anything. Those aren't band offsets, since the zero moves with O's neighbours, as a core level does. The mass is the mean of three at the conduction band's minimum, with no carriers. The ions' part is harmonic and at fixed strain, and one soft mode can raise it greatly, so a film's is its cells' median. A metal atom is bonded to each O within 2.65 Å for In and 2.65 Å for Nb. The number of atoms that a state is spread over is the inverse of the sum of their shares' squares. Bragg strength is the mean of the three largest |⟨exp(ik·r)⟩|², and crystal-like atoms are counted by Steinhardt's q₆, each for the more ordered of the cations and the anions. A cell that passed 0.35 or 25% was dropped.", "known_errors": "The following tests are of the same methods in amorphous In–Ga–Zn oxides, and not in this film. In one cell of InGaZnO₄, Γ alone gave gaps within 0.05 eV (1.1%) of this mesh's in r²SCAN, TASK, HSE06, PBE0, DD-RSH-CAM and G₀W₀, and finer meshes raised r²SCAN's ε∞ by 0.4%. G₀W₀'s gap there, at Γ, was 21% wider from HSE06 than from r²SCAN. Before any ageing, eight cells of InGaZnO₄ that were three times as large had mean gaps at Γ 11 ± 4% narrower in r²SCAN and 7 ± 2% in HSE06 than eight of 168 atoms (with standard errors). So the gap isn't converged in size, probably since a larger cell holds a deeper tail state. In r²SCAN those cells were 1.3 ± 0.8% denser, and their mean bonds 0.1 to 0.2% longer. For ten cells drawn at random across the films, r²SCAN in VASP (at 600 eV, with its own PAW datasets) gave gaps at Γ 1.2 to 2.7% narrower than our DFT code's, and pressures of 0.8 to 1.1 GPa, which our DFT code's stiffnesses turn into 0.8 to 1.2% more volume. With harder datasets, at 750 eV and Γ alone, one of them had −0.6 GPa.", "lab_check": "Measured amorphous oxides with Sn, Si or Mg were compared with the nearest of our films, or with a mean of two. Films with W, Al, Hf or any other added cation weren't checked, nor were any masses, edges or permittivities. Four densities, of In–Si and In–Sn oxides, were 7.2% off in r²SCAN (root mean square), and their changes by 60% of the measured ones, which misses our bars of 5 and 50%. In–Si's three were 5 to 9% too high and In–Sn's 4% too low, but they were measured in different ways. With no bar set, ours were 16 and 21% denser than an ALD Sn–Zn oxide and SnO₂ from solution. The peaks of nine In–O, Sn–O and Zn–O bond lengths were 0.8% off (root mean square), within our bar of 2%. Against six measured gaps of oxides with Sn or Mg, HSE06's were 17 to 45% too narrow (31% on average), which misses our bar of 15%, r²SCAN's 63% and TASK's 36%, while DD-RSH-CAM's were on average 18% too wide. HISS's and DD-PBE0's were 12 and 15% off, either way (root mean squares). No method gave the changes from film to film better than guessing none, though the papers' ways of reading a gap differ by about as much as their films do. A measured gap is an extrapolated onset, which leaves out the tail states that set these.", "cell": 1, "structure_in_r²SCAN": {"cube's_side_Å": 12.7522, "positions_Å": ["In 0.002 3.290 8.948", "In 4.823 8.835 2.120", "In 2.683 6.858 0.992", "In 11.647 6.426 7.901", "In 6.138 10.885 8.153", "In 2.367 2.168 4.914", "In 9.571 10.974 9.225", "In 7.101 1.620 7.775", "In 8.768 8.660 7.071", "In 4.458 6.659 4.432", "In 10.811 0.661 6.995", "In 9.249 3.960 8.389", "In 8.916 5.004 11.963", "In 4.079 8.800 10.834", "In 1.984 10.207 0.310", "In 7.898 5.797 6.245", "In 7.685 2.110 0.543", "In 7.176 12.101 11.559", "In 11.817 3.027 0.348", "In 2.846 9.328 7.346", "In 11.088 7.296 4.629", "In 1.373 8.774 3.983", "In 5.290 9.689 5.246", "In 12.103 9.716 6.728", "In 5.844 1.298 3.390", "In 4.048 0.212 6.694", "In 7.438 6.953 9.738", "In 7.380 8.563 12.679", "In 3.787 4.021 2.179", "In 0.635 0.521 11.545", "In 3.567 3.152 8.730", "In 8.177 11.743 5.622", "In 1.120 12.706 8.071", "In 0.500 12.251 4.878", "In 10.649 10.464 3.205", "In 7.934 7.833 3.313", "In 10.294 8.255 10.667", "In 1.618 5.534 6.243", "In 4.523 0.879 0.082", "In 4.955 6.589 7.692", "In 5.010 3.779 5.351", "In 6.484 3.337 10.444", "In 0.396 5.284 3.218", "In 6.528 5.087 1.568", "In 2.382 3.045 11.812", "In 3.649 11.958 10.264", "In 10.417 11.345 12.743", "In 0.542 0.322 1.770", "In 4.901 5.682 11.436", "In 11.843 3.370 5.577", "Nb 9.917 1.552 10.499", "Nb 8.560 2.700 5.189", "Nb 10.437 0.845 3.416", "Nb 12.256 8.239 0.957", "Nb 7.648 11.266 2.067", "Nb 12.458 5.839 11.537", "Nb 9.892 4.725 2.962", "Nb 0.431 10.037 10.092", "Nb 2.079 6.669 9.345", "Nb 3.310 11.997 3.181", "O 3.734 2.520 6.607", "O 1.194 8.183 9.926", "O 11.710 1.217 4.935", "O 11.152 1.518 1.828", "O 11.025 9.630 1.270", "O 9.657 6.599 3.030", "O 10.777 3.191 9.509", "O 7.573 11.566 9.537", "O 9.601 10.639 7.132", "O 0.845 6.901 12.712", "O 5.573 2.580 8.755", "O 11.534 4.328 2.056", "O 5.819 5.580 6.021", "O 1.774 0.750 3.446", "O 1.935 0.416 6.131", "O 9.963 11.942 4.598", "O 8.416 4.524 4.479", "O 8.693 7.547 5.261", "O 1.834 10.903 3.893", "O 11.279 5.211 4.533", "O 3.226 7.707 3.019", "O 3.289 5.114 5.171", "O 2.767 0.727 11.519", "O 3.615 7.922 8.748", "O 10.278 0.274 9.056", "O 4.193 8.010 6.104", "O 5.698 5.747 9.482", "O 4.125 3.786 10.754", "O 0.746 6.803 4.684", "O 5.960 7.893 11.261", "O 9.648 5.751 7.454", "O 3.147 6.767 11.047", "O 6.118 12.711 7.103", "O 7.015 7.198 1.520", "O 8.623 7.178 11.580", "O 11.344 6.575 9.942", "O 1.020 6.979 7.665", "O 4.771 10.304 9.513", "O 4.350 10.409 3.456", "O 1.288 9.373 6.007", "O 8.654 9.740 2.974", "O 6.459 2.837 1.989", "O 3.693 2.709 0.621", "O 8.283 2.177 9.464", "O 4.657 0.214 2.056", "O 12.598 4.583 7.234", "O 5.350 5.090 3.296", "O 12.128 7.111 2.390", "O 1.660 10.546 8.553", "O 0.238 9.522 11.961", "O 6.756 4.641 12.223", "O 6.972 11.860 3.729", "O 6.580 2.315 5.085", "O 10.960 7.970 6.671", "O 12.587 1.633 7.675", "O 0.787 5.338 9.917", "O 0.306 12.024 9.967", "O 8.712 4.539 1.488", "O 11.237 7.347 12.339", "O 3.187 0.363 8.607", "O 4.290 10.766 6.734", "O 11.872 9.487 8.856", "O 1.747 2.633 9.756", "O 11.830 9.256 4.400", "O 11.640 1.715 11.335", "O 9.173 2.769 12.046", "O 10.097 2.856 6.543", "O 8.311 10.473 12.635", "O 3.640 8.734 0.357", "O 4.053 2.693 3.765", "O 12.274 11.801 6.720", "O 6.363 1.603 11.725", "O 7.725 3.571 6.908", "O 2.413 11.900 1.377", "O 7.280 0.063 1.014", "O 7.065 10.074 6.364", "O 5.936 8.190 3.894", "O 1.141 8.977 1.793", "O 4.456 5.681 0.745", "O 0.661 4.285 12.171", "O 9.258 0.106 11.581", "O 10.976 4.766 12.098", "O 2.525 10.345 11.059", "O 5.123 11.902 11.796", "O 10.668 10.325 10.899", "O 3.076 5.267 8.124", "O 2.036 5.122 2.030", "O 7.091 7.328 7.665", "O 8.847 8.718 9.212", "O 0.873 1.902 0.438", "O 8.673 0.845 6.484", "O 12.441 12.013 0.178", "O 8.535 1.275 3.784", "O 10.197 2.910 3.926", "O 4.252 0.164 4.588", "O 12.024 12.121 3.154", "O 8.193 4.889 9.970", "O 6.390 9.966 1.401", "O 9.583 11.989 1.956", "O 0.956 3.718 4.744"], "greatest_shear_stress_from_being_held_cubic_GPa": 1.1}, "network_in_r²SCAN": {"percent_of_atoms_by_their_number_of_bonds": {"In": {"4": 2, "5": 42, "6": 54, "7": 2}, "Nb": {"6": 80, "7": 20}, "O": {"2": 3, "3": 54, "4": 43}}, "bonds'_quartiles_Å": {"In–O": [2.112, 2.156, 2.24], "Nb–O": [1.927, 2.011, 2.097]}, "percent_of_linked_polyhedra_that_share": {"a corner": 69, "an edge": 30, "a face": 1}, "radius_of_a_cell's_widest_void_to_the_nuclei_Å": 2.4, "Bragg_strength": 0.18, "percent_of_crystal-like_atoms": 0, "mean_Bader_charges_e": {"In": 1.95, "Nb": 2.85, "O": -1.26}}, "edge_states_in_HSE06": {"highest_filled": {"atoms_that_it_is_spread_over": 24, "percent_on": {"In": 5, "Nb": 1, "O": 94}}, "lowest_empty": {"atoms_that_it_is_spread_over": 134, "percent_on": {"In": 42, "Nb": 2, "O": 55}}}, "warnings_on_these_values": ["permittivities: soft_polar_mode", "DD-PBE0's ε∞: coarse_field_mesh"], "values": {"gap, in eV": {"r²SCAN": 1.8, "TASK": 2.71, "HSE06": 2.76, "HISS": 3.65, "DD-PBE0": 3.39, "DD-RSH-CAM": 4.08}, "valence edge against a reference at the O atoms, in eV": {"r²SCAN": -10.41, "TASK": -10.96, "HSE06": -11.12, "HISS": -12.14, "DD-PBE0": -11.47, "DD-RSH-CAM": -12.19}, "conduction edge against a reference at the O atoms, in eV": {"r²SCAN": -8.62, "TASK": -8.25, "HSE06": -8.36, "HISS": -8.49, "DD-PBE0": -8.08, "DD-RSH-CAM": -8.11}, "electron's effective mass, in m₀": {"r²SCAN": 0.302, "TASK": 0.361, "HSE06": 0.312}, "optical permittivity ε∞": {"r²SCAN": 4.68, "DD-PBE0": 4.29}, "ions' part of the static permittivity": {"r²SCAN": 17.3}, "density, in g/cm³": {"r²SCAN": 6.62}, "mean In–O bond, in Å": {"r²SCAN": 2.183}, "mean Nb–O bond, in Å": {"r²SCAN": 2.027}, "mean number of bonds of In": {"r²SCAN": 5.56}, "mean number of bonds of Nb": {"r²SCAN": 6.2}, "mean number of bonds of O": {"r²SCAN": 3.4}}, "ageing_in_r²SCAN": {"trials": 790, "distinct_lower_forms_found,_summed_over_their_rounds": 3, "lower_forms_taken": 2, "each_cell's_fall_in_energy_eV": [0.82], "like_trials_afterwards_at_random_sites": 24, "falls_of_over_0.04_eV_in_those": []}, "note_on_the_runs": "A run of the ageing, or of its test, holds up to about 50 relaxations, of which only the longest gives the steps and atoms below. A figure in a warning there is one run's.", "run_times": ["anneals by molecular dynamics, and relaxations with a learned potential, and not DFT, 3 runs (160 atoms): 140 to 949 s each on one shared H100.", "r²SCAN relaxation of the atoms and the volume, in our DFT code, 3 runs (160 atoms): 43 to 214 s each on 16 vCPUs (AMD EPYC, Intel Xeon).", "rough r²SCAN relaxations that age the cell, in our DFT code, 264 runs (159 to 161 atoms): 167 to 2,079 s each on 8 vCPUs (AMD EPYC, Intel Xeon).", "r²SCAN relaxations of the ageing's lower forms, in our DFT code, 2 runs (160 atoms): 52 to 173 s each on 16 vCPUs (AMD EPYC, Intel Xeon).", "permittivities by perturbation theory, in r²SCAN and then DD-PBE0, in our DFT code (160 atoms): 108 s on one H100.", "single points in r²SCAN, TASK, HSE06, HISS, DD-PBE0, DD-RSH-CAM, with the search for lower states, in our DFT code (160 atoms): 164 s on one H100.", "effective masses by perturbation theory, in r²SCAN, TASK and HSE06, in our DFT code (160 atoms): 21 s on one H100.", "r²SCAN relaxations that test the cell's ageing, in our DFT code (159 atoms): 2,172 s on 16 vCPUs (AMD EPYC)."]}